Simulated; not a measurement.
{"formula": "CrO2", "space_group": "P4_2/mnm", "property": "the elastic constants, and the bulk, shear and Young's moduli, in a hybrid", "method": {"name": "small strains in a hybrid, starting from the crystal as relaxed in PBE0", "program": "dft", "run_in": "PBE0", "in_general": "The crystal is strained slightly along each independent direction, in the hybrid that relaxed it and its own magnetic order. Each cell's atoms are relaxed on a coarse k-mesh, and r²SCAN's change of stress on a fine one corrects for that, except in a magnetic or correlated insulator, or where a strain nearly closes r²SCAN's gap. The moduli are Hill's means at 0 K. The DFT code relaxes the crystal and each strained cell's atoms, and gives the stresses. Our own scripts combine them and fit the constants.", "caveats": ["The DFT code strained the relaxed crystal in PBE0. Its largest moment is 1.80 μB. Its stresses are corrected for a coarse k-mesh by runs of r²SCAN.", "Those differ slightly, which adds to the error of any difference between the runs, and can by itself fail a check."]}, "caution": "Some of these results are doubtful; see the notes after them.", "values": {"bulk_modulus_in_GPa": 274, "shear_modulus_in_GPa": 140, "Young's_modulus_in_GPa": 359}, "structure": {"cell": {"a": 4.364, "c": 2.924}, "sites": [["Cr", "2a", 0, 0, 0], ["O", "4f", 0.2994, 0.2994, 0]], "relaxed_in": "PBE0", "starting_structure": "a measured one from the Crystallography Open Database"}, "notes_on_the_results": {"notes": ["The DFT code strained the relaxed crystal in PBE0. Its largest moment is 1.80 μB. Its stresses are corrected for a coarse k-mesh by runs of r²SCAN. r²SCAN has next to no gap there, so that correction is rough. With unscreened exchange a metal's shear constants may be further off.", "Elastic constants in GPa (atoms relaxed under strains of about 2%, x along a and y in the plane of a and b): C₁₁ = 373, C₁₂ = 238, C₁₃ = 192, C₃₃ = 483, C₄₄ = 146, C₆₆ = 277.", "A polycrystal, by Hill's mean: bulk modulus 274 GPa, shear modulus 140 GPa, Young's modulus 359 GPa, Poisson's ratio 0.28.", "With 490 k-points on the coarse mesh in place of 250, the bulk and shear moduli are 274 and 140 GPa, and single strains' stiffnesses move by up to 1%.", "Held at the hybrid's lattice and not its own, and with its atoms relaxed, r²SCAN gives a bulk modulus of 272 GPa and a shear modulus of 123 GPa."], "on_the_method": {"caveats": ["r²SCAN has next to no gap there, so that correction is rough. With unscreened exchange a metal's shear constants may be further off.", "With 490 k-points on the coarse mesh in place of 250, the bulk and shear moduli are 274 and 140 GPa, and single strains' stiffnesses move by up to 1%."]}}, "run_times": {"this_calculation": ["r²SCAN relaxation in a fixed cell for the elastic constants, 5 runs (6 atoms, 5,888 k-points, spin-polarised): from 48 s (3 steps) to 4.5 min (5 steps) on 16 vCPUs, summing to 14 min.", "PBE0 relaxation in a fixed cell for the elastic constants, 5 runs (6 atoms, 250 k-points, spin-polarised): from 79 s (3 steps) to 4.4 min (4 steps) on 16 vCPUs, summing to 14 min.", "r²SCAN single point for the elastic constants, 9 runs (6 atoms, spin-polarised): from 5 s (250 k-points) to 17 s (490 k-points) on 4 vCPUs, summing to 75 s.", "r²SCAN single point for the elastic constants, 5 runs (6 atoms, 5,888 k-points, spin-polarised): 15 to 64 s each on 16 vCPUs, summing to 2.8 min.", "PBE0 single point for the elastic constants, 4 runs (6 atoms, 490 k-points, spin-polarised): 90 s to 3.4 min each on 16 vCPUs (AMD EPYC), summing to 8.6 min.", "Together these used 10 vCPU-hours."]}}